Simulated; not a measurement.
{"formula": "NaI", "space_group": "Fm-3m", "property": "relaxed structure and ground state", "method": {"name": "r²SCAN", "program": "dft", "spin_orbit_shift_from": {"band gap": "r²SCAN+SOC", "formation energy": "r²SCAN+SOC"}, "in_general": "The crystal is relaxed with density functional theory in a plane-wave PAW code, using r²SCAN, a meta-GGA functional, with spin. DFT starts from a learned potential's guess (PET-MAD or PET-OMat) where that lies near the starting structure, and from the starting structure too where the guess goes far. A few collinear magnetic orders are tried wherever a moment survives, and the relaxation keeps the starting symmetry unless such an order lowers it. All this is at 0 K, for perfectly ordered crystals, without zero-point energy, spin–orbit coupling, a Hubbard U or long-range dispersion forces."}, "structure": {"cell": {"a": 6.461}, "sites": [["Na", "4a", 0, 0, 0], ["I", "4b", 0.5, 0.5, 0.5]], "relaxed_in": "r²SCAN", "starting_structure": "a measured one from the Crystallography Open Database", "before_relaxation": {"space_group": "Fm-3m", "cell": {"a": 6.473}, "sites": [["Na", "4a", 0, 0, 0], ["I", "4b", 0.5, 0.5, 0.5]]}}, "values": {"volume_Å3_per_atom": 33.71, "density_g_per_cm3": 3.69, "formation_energy_eV_per_atom": -1.484, "cohesive_energy_eV_per_atom": 2.65, "band_gap_eV": 4.45, "least_direct_gap_eV": 4.45, "formation_energy_with_spin_orbit_eV_per_atom": -1.469, "band_gap_with_spin_orbit_eV": 4.12, "magnetic_order": "none"}, "measured": ["Measured at an unlisted temperature: a = 6.473 Å (Wyckoff, Crystal Structures, volume 1, 1963; COD 9008681). The relaxed volume is 0.6% smaller."], "notes_on_the_results": {"notes": ["Relaxed NaI: space group Fm-3m, 2 atoms in the primitive cell, 33.71 Å³ per atom, 3.69 g/cm³", "Neighbours: Na has 6 I at 3.23 Å [NaI₆ octahedron]. I has 6 Na at 3.23 Å.", "Formation energy: −1.484 eV per atom, from bcc Na (space group Im-3m) and solid I₂ (space group Cmce).", "Magnetism: no moments survive from a start with parallel spins.", "Band gap (r²SCAN): 4.45 eV, direct, at Γ.", "Band gap in r²SCAN, with spin–orbit coupling: 4.12 eV, against 4.45 eV without it. With it the gap is direct, or nearly so.", "In r²SCAN the coupling raises the formation energy by 0.015 eV per atom, to −1.469."]}, "run_times": {"this_calculation": ["r²SCAN single point, 3 runs (2 atoms): from 1 s (8×8×8 k-mesh) to 3 s (5×5×5 k-mesh, spin-polarised) on 4 vCPUs, summing to 5 s.", "r²SCAN relaxation (2 atoms, 5×5×5 k-mesh, 4 steps): 2 s on 4 vCPUs (Intel Xeon 6975P-C).", "r²SCAN single point with band energies, 2 runs (2 atoms, 5×5×5 k-mesh): 1 s (bands at 47 k-points) and 5 s (bands at 2 k-points) on 4 vCPUs (Intel Xeon).", "r²SCAN+SOC single point with band energies, 2 runs (2 atoms, 5×5×5 k-mesh): 6 s (with a search for the band edges over many further k-points) and 20 s (bands at 6 k-points) on 4 vCPUs (Intel Xeon).", "Together these used 2.6 vCPU-minutes."]}}